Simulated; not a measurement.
{"formula": "YBi", "space_group": "Fm-3m", "property": "relaxed structure and formation energy", "method": {"name": "r²SCAN+rVV10", "program": "our DFT code", "known_error": "On compounds with a large volume per atom in our tests, it missed measured formation enthalpies by 0.06 eV per atom and volumes by 1.7% on average."}, "notes": ["A learned potential took the relaxation's first steps, and DFT finished it. No distortion of lower symmetry was looked for, except any that an order of spins or orbitals brings, so the crystal may be unstable against one.", "The values with spin–orbit coupling rest on a further run, with no atom moved. All the others leave it out. In our tests on six compounds, our DFT code and VASP differed by 0.01 eV per atom on average in the coupling's effect on the formation energy.", "The hull is built from a list of measured and predicted phases of these elements, in the same method. Most of those were relaxed by a learned potential and then loosely by DFT, which in a few left the potential's cell as it was.", "In our tests the cohesive energies of 22 transition metals missed by 0.4 eV per atom on average, and a compound carries its elements' errors in proportion.", "Without spin–orbit coupling, which lowers free atoms of Tl, Pb, Bi and Po, the cohesive energy is too high.", "The states at the Fermi level are averaged over about 0.1 eV.", "Our list of phases has no other structure of this formula, so none was compared."], "structure": {"cell": {"a": 6.293}, "sites": [["Y", "4a", 0, 0, 0], ["Bi", "4b", 0.5, 0.5, 0.5]], "relaxed_in": "r²SCAN+rVV10", "before_relaxation": {"source": "a calculated one from the Materials Project", "space_group": "Fm-3m", "cell": {"a": 6.33}, "sites": [["Y", "4a", 0, 0, 0], ["Bi", "4b", 0.5, 0.5, 0.5]]}}, "values": {"formation_energy_eV_per_atom": -1.141, "energy_above_hull_meV_per_atom": 0, "cohesive_energy_eV_per_atom": 4.59, "band_gap_eV": 0.0, "states_at_fermi_level_per_eV_per_atom": 0.11, "unenhanced_sommerfeld_coefficient_mJ_per_K2_per_mol_of_atoms": 0.27, "density_g_per_cm3": 7.94, "volume_Å3_per_atom": 31.15, "magnetic_order": "none", "formation_energy_with_spin_orbit_eV_per_atom": -1.123, "band_gap_with_spin_orbit_eV": 0.0, "states_at_fermi_level_with_spin_orbit_per_eV_per_atom": 0.14, "dimensions_of_bonding": 3, "is_polar": false, "nearest_neighbours_Å": {"Y–Bi": 3.15}, "neighbours": {"Y": "6 Bi at 3.15 Å [octahedron]", "Bi": "6 Y at 3.15 Å [octahedron]"}, "lowest_mixture_of_other_formulas": [{"formula": "Y4Bi3", "space_group": "I-43d", "share_of_atoms": 0.7, "formation_energy_eV_per_atom": -0.96, "structure_is_by_analogy": true}, {"formula": "YBi2", "space_group": "Pnma", "share_of_atoms": 0.3, "formation_energy_eV_per_atom": -0.68, "structure_is_from": "Alexandria"}], "energy_above_that_mixture_meV_per_atom": -265}, "measured": ["The measured melting point is 2293 K (assessed by the Alloy Phase Diagram Program).", "The measured resistivity is 20 μΩ cm, at 300 K, by a four-probe method, on a single crystal (Pavlosiuk et al., arXiv:1712.08433, 2017).", "Measured: band gap 0 eV (metallic, no gap).", "Measured: formation enthalpy -44 kcal/mol (NaCl type).", "Measured: formation enthalpy -44 kcal/mol, or -0.954 eV/atom (NaCl type)."], "notes_on_the_results": {"notes": ["The formation energy is relative to hcp Y (ferromagnetic in r²SCAN+rVV10, unlike the real metal; the moments lower it by about 40 meV per atom) and rhombohedral Bi.", "The relaxed crystal is itself among the listed phases, one from the Materials Project, and the Materials Project or the COD lists a sample in its space group.", "No lower state came from starting with parallel spins.", "Its electrons could fill whole bands, but these overlap the next by at least 0.94 eV."]}, "run_times": {"relaxation_and_ground_state": ["Our DFT code, r²SCAN+rVV10 single point, 4 runs (2 atoms): from 3 s (1,024 k-points, spin-polarised, light settings) to 6 s (5×5×5 k-mesh, spin-polarised) on 4 vCPUs, summing to 19 s.", "Our DFT code, r²SCAN+rVV10 relaxation, 2 runs (2 atoms, 4 steps): 21 s (15×15×15 k-mesh) and 24 s (11×11×11 k-mesh) on 4 vCPUs.", "Our DFT code, r²SCAN+rVV10 single point with band energies (2 atoms, 9×9×9 k-mesh, bands at 132 k-points): 6 s on 4 vCPUs (Intel Xeon).", "Our DFT code, r²SCAN+rVV10 single point with density of states (2 atoms, 13×13×13 k-mesh): 8 s on 4 vCPUs (AMD EPYC).", "Our DFT code, r²SCAN+rVV10+SOC single point with density of states (2 atoms, 13×13×13 k-mesh): 8 s on 16 vCPUs (AMD EPYC).", "Together these used 7.3 vCPU-minutes."]}}